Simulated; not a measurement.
{"conductor": "Al3Sc (L12)", "space_group": "Pm-3m (221)", "shape": "a free-standing wire along [110]", "atoms_in_the_bare_cut's_repeat": "Al6Sc2", "nominal_diameter_nm_at_r²SCAN's_lattice": 0.55, "series": ["The wires of Al3Sc (L12) along [110]"], "about": "The ballistic conductance counts the channels that are open along the current, with the atoms at rest. It's the most that this perfect periodic structure could pass, with ideal contacts, and isn't a resistivity: a real line conducts far less once it's longer than a mean free path, and roughness can scatter its surface's states most.", "method": "Plane-wave PAW DFT in VASP, in r²SCAN, PBEsol and RPBE, at 450 eV, with the datasets Al and Sc_sv, about 11 Å of vacuum and no dipole correction. The structure is r²SCAN's, and in PBEsol and RPBE it's scaled evenly to that method's own bulk volume, without being relaxed again. The self-consistent run, which gives the work function, has a Gaussian smearing of 0.06 eV, and k-points that span 60 Å or more. In its fixed potential we took the bands and their slopes at 41 k-points in r²SCAN, on a mesh that is 4 times as fine near the Fermi level. Our own script then continued each level linearly across its cell of that mesh, found the chemical potential at 300 K, and averaged the number of open channels over the electrons' energies. The bulk's values are calculated likewise, along the same direction. The nominal diameter and cross-section are those of a cylinder that holds the conductor's atoms at the bulk's mean volume for an atom. The excess energy is at 0 K, over as much of the bulk crystal as its atoms make. 1 fΩ m² is 10⁻¹⁵ Ω m², and one quantum is 77.5 µS.", "structure_found_by": "Of the round cuts of about this diameter through the crystal, we took the one that breaks the fewest bonds for its girth and keeps near the formula, by a count of bonds and not by DFT. It keeps r²SCAN's bulk lattice along its axis, in the shortest repeat. PBEsol relaxed all its atoms, both as cut and from a shaken start with no symmetry. The shaken one ended no lower, to within 5 meV, so r²SCAN then relaxed the other. Longer repeats and other packings weren't searched, so it needn't be the lowest form, and a real wire might reconstruct or break up. r²SCAN's relaxation has 0.1 eV of smearing, and k-points that span 40 Å or more. With those it also tried a start with parallel moments and one with mixed signs. No moment of 0.1 μB stayed that lowers the cell by 3 meV, so the final runs start with no spin. r²SCAN was also searched again with its final run's settings, from parallel and mixed moments, and the lowest settled state is taken if it's over 3 meV lower, in that method alone and with no further relaxation. A gain of under 30 meV must also pass 3 meV on denser k-points. We also relaxed it once more from the start that gave r²SCAN's second state, but that didn't end clearly lower, so it isn't used.", "tests": "Our sums gave free electrons' exact conductance within 1% in one, two and three dimensions, but they can miscount at a node or a small gap, usually upwards, unless the mesh there is very fine. Several metals' bulk conductances are within about 1% of those that a second code, our DFT code, gave by another method, and CoSi's and CuAl2's within 3%. A finer mesh moved most tested bulks' by at most about 1%. In six wires, of Cu, Ru, Mo, NiAl, CoSi and NbAs, a cutoff of 600 eV, 5 Å more vacuum or denser k-points in the self-consistent run moved r²SCAN's conductance by at most 1.3%, its excess energy by 0.2% and its work function by 0.09 eV (2%). Two other settings matter more. ", "lab_check": "The conductance hasn't been checked against measurements. The work functions missed our check, on 24 clean faces of ten elements, in films of 1.5 nm or more, against Derry, Kern and Worth's recommended values (as arXiv:1902.07811 quotes them). On average r²SCAN's were 0.28 eV (5.9%) off, PBEsol's 0.20 eV (4.2%) and RPBE's 0.41 eV (8.7%), mostly too low, where our mark was 5%. Their changes between faces were 38 to 43% off, against a mark of 35%, though about 89% had the right sign.", "doubts": ["Some of these results are doubtful; see the notes after them."], "results": {"r²SCAN": {"ballistic_conductance_along": {"[110]": {"in_quanta_of_2e2_over_h": 3.38, "per_area_of_the_cross_section_per_fOhm_m2": 1.11, "the_bulk's_per_fOhm_m2": 0.571, "over_the_bulk's": 1.94, "quanta_with_the_chemical_potential_shifted_by_eV": {"-0.2": 3.0, "-0.1": 3.01, "+0.1": 4.66, "+0.2": 3.42}, "conductivity_over_the_bulk's_if_all_states_had_one_lifetime": 1.58}}, "density_of_states_at_the_chemical_potential_per_eV_and_atom_of_the_conductor": 0.722, "the_bulk's_density_of_states": 0.291, "work_function_eV": 3.47, "excess_energy_eV_per_atom": 1.16, "excess_energy_per_nominal_surface_J_m2": 1.49, "another_state_of_the_spins": {"from": "larger starting moments", "moments_muB": {"least": 0.0, "most": 0.06, "sum": 0.12}, "check": "With k-points that span 150 Å, starting from larger moments lowered the cell by 0.02 meV at best, perhaps in another state. That is under 3 meV, so the relaxation's own state is kept.", "conductance_per_area_per_fOhm_m2": {"[110]": 1.1}}}, "PBEsol": {"lengths_scaled_by": 0.9967, "ballistic_conductance_along": {"[110]": {"in_quanta_of_2e2_over_h": 3.98, "per_area_of_the_cross_section_per_fOhm_m2": 1.31, "the_bulk's_per_fOhm_m2": 0.576, "over_the_bulk's": 2.28, "quanta_with_the_chemical_potential_shifted_by_eV": {"-0.2": 3.0, "-0.1": 3.04, "+0.1": 4.84, "+0.2": 3.58}, "conductivity_over_the_bulk's_if_all_states_had_one_lifetime": 1.72}}, "density_of_states_at_the_chemical_potential_per_eV_and_atom_of_the_conductor": 0.997, "the_bulk's_density_of_states": 0.31, "work_function_eV": 3.48, "excess_energy_eV_per_atom": 1.209, "excess_energy_per_nominal_surface_J_m2": 1.57}, "RPBE": {"lengths_scaled_by": 1.0122, "ballistic_conductance_along": {"[110]": {"in_quanta_of_2e2_over_h": 4.07, "per_area_of_the_cross_section_per_fOhm_m2": 1.3, "the_bulk's_per_fOhm_m2": 0.562, "over_the_bulk's": 2.32, "quanta_with_the_chemical_potential_shifted_by_eV": {"-0.2": 3.0, "-0.1": 3.05, "+0.1": 4.83, "+0.2": 3.59}, "conductivity_over_the_bulk's_if_all_states_had_one_lifetime": 1.75}}, "density_of_states_at_the_chemical_potential_per_eV_and_atom_of_the_conductor": 1.04, "the_bulk's_density_of_states": 0.328, "work_function_eV": 3.42, "excess_energy_eV_per_atom": 0.998, "excess_energy_per_nominal_surface_J_m2": 1.25}}, "agreement_on_the_conductance_per_area": {"[110]": {"range_across_methods_as_percent_of_their_mean": 16, "it_is": "above the bulk's in every method"}}, "inside_the_wire": {"about": "In r²SCAN. The shares of the conductance along [110] weigh each state by its projections on the atoms' spheres, which favour d orbitals.", "a_bond_joins_atoms_of_the_ideal_cut_within_A": 3.47, "percent_of_the_bulk's_bonds_lost": 46, "mean_change_in_a_bond's_length_percent": -0.4, "widest_distance_across_between_nuclei_A": 3.9, "percent_of_atoms_that_lost_a_bond": 100, "percent_of_the_conductance_on_those": 100}, "structure_in_r²SCAN": {"repeat_A": [[5.7793, 0.0, 0.0]], "currents'_directions": {"[110]": [1.0, 0.0, 0.0]}, "atoms_A": [["Al", 2.89, 2.011, 6.538], ["Sc", 0.0, 1.843, 6.538], ["Al", 4.334, 3.775, 8.007], ["Al", 4.335, 3.775, 5.07], ["Al", 1.445, 3.775, 8.008], ["Al", 1.445, 3.775, 5.069], ["Sc", 2.89, 5.707, 6.539], ["Al", 0.0, 5.539, 6.539]]}, "notes_on_the_results": {"doubts": ["In r²SCAN two starts ended in different states of the spins. "]}, "run_times": ["r²SCAN relaxation of a bulk crystal, in VASP (4 atoms): 21 s on 16 vCPUs (AMD EPYC).", "r²SCAN bands of a bulk crystal, in VASP (4 atoms): 249 s on 32 vCPUs (Intel Xeon).", "PBEsol relaxation of a bulk crystal, in VASP, 2 runs (4 atoms): 11 to 19 s each on 16 vCPUs (AMD EPYC).", "PBEsol bands of a bulk crystal, in VASP (4 atoms): 132 s on 32 vCPUs (AMD EPYC).", "RPBE relaxation of a bulk crystal, in VASP, 2 runs (4 atoms): 11 to 17 s each on 16 vCPUs (AMD EPYC).", "RPBE bands of a bulk crystal, in VASP (4 atoms): 50 s on 32 vCPUs (AMD EPYC).", "PBEsol relaxation of a wire, in VASP, 2 runs (8 atoms): 78 to 122 s each on 16 vCPUs (AMD EPYC, Intel Xeon).", "r²SCAN relaxation of a wire, in VASP (8 atoms): 128 s on 16 vCPUs (AMD EPYC).", "r²SCAN single point of a wire, in VASP, 7 runs (8 atoms): 133 to 395 s each on 16 vCPUs (AMD EPYC).", "r²SCAN bands of a wire, in VASP, 2 runs (8 atoms): 499 to 916 s each on 16 vCPUs (AMD EPYC).", "r²SCAN single point of a bulk crystal, in VASP (4 atoms): 244 s on 16 vCPUs (AMD EPYC).", "PBEsol bands of a wire, in VASP (8 atoms): 203 s on 16 vCPUs (AMD EPYC).", "PBEsol single point of a bulk crystal, in VASP (4 atoms): 46 s on 16 vCPUs (AMD EPYC).", "RPBE bands of a wire, in VASP (8 atoms): 150 s on 16 vCPUs (AMD EPYC).", "RPBE single point of a bulk crystal, in VASP (4 atoms): 81 s on 16 vCPUs (AMD EPYC).", "r²SCAN relaxation and then bands of a wire, in VASP (8 atoms): 1,244 s on 16 vCPUs (Intel Xeon)."]}